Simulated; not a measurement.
{"title": "Hydrogen abstraction by a radical, on AlN(10-10), with one NH₂ on each top Al and one H on each top N: first AlMe₂Cl monomer binds at N–H and loses Me as CH₄; and in this step the radical NH₂ takes a hydrogen from the grafted group's Me", "sort": "hydrogen abstraction by a radical", "process": "Steps of this sort occur in a plasma's half-cycle of atomic layer deposition. These molecules and this surface are one of many combinations that were calculated for comparison, and need not be a working process.", "equation": "N–AlMeCl* + NH₂ → N–AlCl(CH₂)* + NH₃", "notation": "A star marks what is bound to the surface. The atoms before a grafted atom count the surface's hydrogens that its ligands have taken, and it may be bonded to more. Me is methyl.", "surface": "AlN(10-10), with one NH₂ on each top Al and one H on each top N, carrying the product of N–H* + AlMe₂Cl → N–AlMeCl* + CH₄. Its Al atom is bonded to one N and one NH₂ of the face's own", "molecules": ["AlMe₂Cl, chlorodimethylaluminium (DMAC)", "NH₂, amino radical"], "series": [{"series": "on several surfaces: first AlMe₂Cl monomer binds at X–H and loses Me as CH₄; and in this step the radical NH₂ takes a hydrogen from the grafted group's Me", "what_changes": "the surface", "here": "AlN(10-10), with one NH₂ on each top Al and one H on each top N"}, {"series": "on AlN(10-10), with one NH₂ on each top Al and one H on each top N: first a precursor of Al binds at N–H and loses Me as CH₄; and in this step the radical NH₂ takes a hydrogen from the grafted group's Me", "what_changes": "the rest of the precursor", "here": "AlMe₂Cl monomer"}, {"series": "on AlN(10-10), with one NH₂ on each top Al and one H on each top N: first AlMe₂Cl monomer binds at N–H and loses Me as CH₄; and in this step the radical R takes a hydrogen from the grafted group's Me", "what_changes": "the radical R", "here": "NH₂"}], "method": {"slab": "The slab was cut from the bulk crystal, with 4 bilayers and the same ending on its back. That and the lowest 2 bilayers are held. The best arrangements from annealing with the learned potential PET-MAD-S were at most 0.01 eV lower in DFT. The cell has r²SCAN+rVV10's own lattice constants. For this record DFT relaxed all but the 72 held atoms of the slab's 149 (Al₄₉CH₃₈N₆₀Cl), in a periodic cell of 10.56 by 9.95 Å at 118° (0.93 nm²) that is 30 Å high. Any DFT that went into making the slab beforehand, as for its lattice constants, was done in our DFT code, another plane-wave PAW code.", "dft": "Plane-wave PAW DFT in VASP 6.6.1, with a cutoff of 500 eV, the Γ point alone, Gaussian smearing of 0.01 eV and a dipole correction. Each gas is one molecule in a box, at the same cutoff. The PAW datasets are VASP's Al, C_GW_new, Cl_h, H_GW and N_GW_new, whose projectors are applied in real space on slabs. Structures were converged on r²SCAN+rVV10's own forces, to 0.03 eV/Å unless a doubt says otherwise, by our optimiser, in which a learned potential only chooses the next point. Each energy is then a single point from a fresh start, with its total moment held at a whole number. Where a closed shell on a slab had orbitals that polarise easily, or a narrow gap, a start with opposed moments was tried too, and a triplet if that won, if the gap was narrow or, in r²SCAN+rVV10, if one atom had filled and empty levels close together. A molecule with a small gap was tried at other total moments. Other methods began from r²SCAN+rVV10's moments, and on a slab kept an open shell's total. The lowest state is given, and that search can miss a lower one. The values in HSE06-D3(BJ), rev-vdW-DF2 and RPBE are such single points on r²SCAN+rVV10's structures, and not those methods' own minima or saddles. RPBE has no dispersion term, so can put a state that dispersion binds, as it does a large adsorbed molecule, far too high. Short launches in RPBE start each run, seed its spins, and print the charges of r²SCAN+rVV10's orbitals, which they then hold still. Their energies and forces, of which VASP can warn, aren't used.", "search": "The radical was set down by rule at the 2 most open sites, and the path was sought in DFT from there, with no wider search. Each saddle has a negative curvature in DFT, and was followed down on both sides. Another path, or another reaction altogether, may exist.", "zero_point_terms": "They are harmonic, from the vibrations of 8 atoms at and around the reacting bonds, with all the others held. Each is for r²SCAN+rVV10's own states, and needn't suit a method whose value is between others. DFT's are from central differences of 0.03 Å, which soften the turning of an X–H, so that a free H₂'s or HF's reads up to about 200i cm⁻¹. "}, "known_errors": ["This sort of step hasn't been checked against measurements. Where 17 of our saddles' energies from the gas were set against experiments, mostly for small molecules on silicon and metals, r²SCAN+rVV10 was off by 0.38 eV on average (70% of their mean size), and too low in 16. On the same structures the error was 0.30 eV (55%) in rev-vdW-DF2, 0.28 eV (51%) in RPBE. These checks, and any counts of repeated searches, are from calculations in our DFT code, another code. On our DFT code's structures for 81 cases, VASP's barriers and energies differed from that code's by a mean 0.016 eV in r²SCAN+rVV10 (1.4% of their mean size), by 0.009 eV or less in HSE06-D3(BJ) and RPBE (under 1%), and by 0.031 eV in rev-vdW-DF2 (3%). In the 38 quickest of 64 cases that were repeated whole, r²SCAN+rVV10's values differed by a median 0.013 eV (1%). But three of those searches ended with another path or site, and had values up to fourfold, or 1.5 eV, apart.", "In our DFT code, a finer k-mesh moved barriers and reaction energies by under 0.01 eV on average (under 1%), and by 0.17 eV at most.", "Energies are electronic ones, extrapolated to no smearing, with no zero-point, thermal or entropy terms and no spin–orbit coupling. They hold for this slab and coverage, and the slab's size wasn't varied for this case."], "reacting_bonds": {"site_and_mechanism": "from a CH₃ bonded to one Al", "bonds_to_form": ["N150–H148"], "bonds_to_break": ["C145–H148"]}, "outcome": "One saddle was found on the path. The path's largest rise is from the path's end to the products apart.", "values": [{"quantity": "barrier", "definition": "The energy of the saddle less that of the path's start.", "eV": {"r²SCAN+rVV10": 0.14, "HSE06-D3(BJ)": 0.2, "rev-vdW-DF2": 0.04, "RPBE": 0.15}, "agreement": "The slab's 3 methods with dispersion span 0.16 eV, or 114% of r²SCAN+rVV10's value.", "zero_point_term_to_add_eV": {"r²SCAN+rVV10": -0.05}}, {"quantity": "saddle's energy from the gas", "definition": "The energy of the saddle less that of the reactants apart. It's negative where the saddle lies below the gas's level.", "eV": {"r²SCAN+rVV10": -0.09, "HSE06-D3(BJ)": 0.0, "rev-vdW-DF2": -0.21, "RPBE": 0.14}, "agreement": "The slab's 3 methods with dispersion span 0.21 eV. RPBE, without dispersion, has the opposite sign to r²SCAN+rVV10.", "zero_point_term_to_add_eV": {"r²SCAN+rVV10": -0.01}}, {"quantity": "reverse barrier", "definition": "The energy of the saddle less that of the path's end.", "eV": {"r²SCAN+rVV10": 0.66, "HSE06-D3(BJ)": 0.74, "rev-vdW-DF2": 0.56, "RPBE": 0.66}, "agreement": "The slab's 3 methods with dispersion span 0.18 eV, or 27% of r²SCAN+rVV10's value.", "zero_point_term_to_add_eV": {"r²SCAN+rVV10": -0.11}}, {"quantity": "largest rise", "definition": "Each method's own largest rise from one state to a later one, between the reactants and the products, among the states that it calculated. In r²SCAN+rVV10 it's from the path's end to the products apart.", "eV": {"r²SCAN+rVV10": 0.28, "HSE06-D3(BJ)": 0.27, "rev-vdW-DF2": 0.25, "RPBE": 0.15}, "agreement": "The slab's 3 methods with dispersion span 0.03 eV, or 11% of r²SCAN+rVV10's value.", "zero_point_term_to_add_eV": {"r²SCAN+rVV10": -0.04}}, {"quantity": "adsorption energy", "definition": "The energy of the path's start less that of the reactants apart. It's negative where the gas binds, before it reacts. That state is only where the aimed path led, and no other place was searched.", "eV": {"r²SCAN+rVV10": -0.23, "HSE06-D3(BJ)": -0.21, "rev-vdW-DF2": -0.25, "RPBE": -0.01}, "agreement": "The slab's 3 methods with dispersion agree on the sign, and span 0.04 eV, or 17% of r²SCAN+rVV10's value.", "zero_point_term_to_add_eV": {"r²SCAN+rVV10": 0.04}}, {"quantity": "reaction energy", "definition": "The energy of the products apart less that of the reactants apart. It's negative where the step releases energy. The surface after was relaxed from this path's end, and may not be in its lowest form.", "eV": {"r²SCAN+rVV10": -0.47, "HSE06-D3(BJ)": -0.47, "rev-vdW-DF2": -0.52, "RPBE": -0.5}, "agreement": "The slab's 3 methods with dispersion agree on the sign, and span 0.05 eV, or 11% of r²SCAN+rVV10's value. RPBE, without dispersion, has the same sign as r²SCAN+rVV10.", "zero_point_term_to_add_eV": {"r²SCAN+rVV10": 0.06}}, {"quantity": "reaction energy before anything leaves", "definition": "The energy of the path's end less that of the reactants apart.", "eV": {"r²SCAN+rVV10": -0.74, "HSE06-D3(BJ)": -0.74, "rev-vdW-DF2": -0.77, "RPBE": -0.52}, "agreement": "The slab's 3 methods with dispersion agree on the sign, and span 0.03 eV, or 4% of r²SCAN+rVV10's value. RPBE, without dispersion, has the same sign as r²SCAN+rVV10.", "zero_point_term_to_add_eV": {"r²SCAN+rVV10": 0.1}}, {"quantity": "desorption energy of what leaves", "definition": "The energy of the products apart less that of the path's end. It includes the surface's relaxation afterwards, and no barrier to it was searched for.", "eV": {"r²SCAN+rVV10": 0.28, "HSE06-D3(BJ)": 0.27, "rev-vdW-DF2": 0.25, "RPBE": 0.02}, "agreement": "The slab's 3 methods with dispersion agree on the sign, and span 0.03 eV, or 11% of r²SCAN+rVV10's value.", "zero_point_term_to_add_eV": {"r²SCAN+rVV10": -0.04}}], "rate_constants": {"about": "log₁₀ of rates in s⁻¹ over one saddle at one site, by harmonic transition-state theory. Each takes its method's energies, and r²SCAN+rVV10's quantum vibrations of the atoms that the zero-point terms cover, with those under 50 cm⁻¹ raised to that. The spread is that of the methods with dispersion. It isn't the whole error, since tunnelling, other paths, anharmonic motion and the other atoms' entropy are left out. None is given where a barrier is too low for the theory, or from a molecule that the method binds by under 3kT. They haven't been checked against measurements, and aren't rates of growth or etching.", "tables": [{"of": "From the gas over the saddle. It's for a free site and an ideal gas at 1 Torr, and holds while adsorbed molecules mostly desorb again. None is given where they would mostly fill the site.", "rates": [{"celsius": 100, "log10_per_second": {"r²SCAN+rVV10": 4.1, "HSE06-D3(BJ)": 3.0, "rev-vdW-DF2": null, "RPBE": 1.1}}, {"celsius": 200, "log10_per_second": {"r²SCAN+rVV10": 3.8, "HSE06-D3(BJ)": 3.0, "rev-vdW-DF2": null, "RPBE": 1.4}}, {"celsius": 300, "log10_per_second": {"r²SCAN+rVV10": 3.7, "HSE06-D3(BJ)": 3.0, "rev-vdW-DF2": 4.7, "RPBE": 1.7}, "spread_in_decades": 1.7}, {"celsius": 400, "log10_per_second": {"r²SCAN+rVV10": 3.6, "HSE06-D3(BJ)": 3.0, "rev-vdW-DF2": 4.5, "RPBE": 1.9}, "spread_in_decades": 1.5}]}, {"of": "From the path's start over the saddle. The molecule can desorb instead, so this doesn't rank gases by how readily they react. Another stretch of the step rises by more than this barrier, so the whole step can be slower.", "rates": [{"celsius": 100, "log10_per_second": {"r²SCAN+rVV10": 10.2, "HSE06-D3(BJ)": 9.3, "rev-vdW-DF2": null, "RPBE": null}}, {"celsius": 200, "log10_per_second": {"r²SCAN+rVV10": 10.3, "HSE06-D3(BJ)": 9.6, "rev-vdW-DF2": null, "RPBE": null}}, {"celsius": 300, "log10_per_second": {"r²SCAN+rVV10": 10.4, "HSE06-D3(BJ)": 9.9, "rev-vdW-DF2": null, "RPBE": null}}, {"celsius": 400, "log10_per_second": {"r²SCAN+rVV10": 10.5, "HSE06-D3(BJ)": null, "rev-vdW-DF2": null, "RPBE": null}}]}, {"of": "Backwards from the path's end over the saddle. The molecule can desorb instead, so this doesn't rank gases by how readily they react.", "rates": [{"celsius": 100, "log10_per_second": {"r²SCAN+rVV10": 3.9, "HSE06-D3(BJ)": 2.8, "rev-vdW-DF2": 5.2, "RPBE": null}, "spread_in_decades": 2.4}, {"celsius": 200, "log10_per_second": {"r²SCAN+rVV10": 5.4, "HSE06-D3(BJ)": 4.5, "rev-vdW-DF2": 6.4, "RPBE": null}, "spread_in_decades": 1.9}, {"celsius": 300, "log10_per_second": {"r²SCAN+rVV10": 6.3, "HSE06-D3(BJ)": 5.6, "rev-vdW-DF2": 7.1, "RPBE": null}, "spread_in_decades": 1.5}, {"celsius": 400, "log10_per_second": {"r²SCAN+rVV10": 7.0, "HSE06-D3(BJ)": 6.4, "rev-vdW-DF2": 7.7, "RPBE": null}, "spread_in_decades": 1.3}]}]}, "notes": ["A separate search over sites and conformers found no product of this equation alone that lies more than 0.05 eV below this path's.", "HSE06-D3(BJ)'s exact exchange is on VASP's coarser grid (PRECFOCK = Fast). "], "states": {"about": "All of these are r²SCAN+rVV10's, unless a key names another method. An atom's number is its place in the cell, and a bonded neighbour is any atom within about 1.3 times the sum of the covalent radii, which at a saddle can be a mere contact. Energies count from the surface before the step, with any arriving gas far away. An imaginary wavenumber is from DFT's curvature along a direction that the optimiser's model gave, so its size is roughly a lower limit. Stiff vibrations are the harmonic ones above 1300 cm⁻¹, of the atoms around the reacting bonds alone. An atom's moment is that within its Voronoi cell. A slab's gap and edges are those of the whole thin slab at its k-points, surface states and underside included, so they aren't the material's own. Where a molecule has no bound empty level, its LUMO is a state of its box. The dipole is the whole cell's, and is positive where its positive end is on top. Bader's charges are from VASP's smooth valence density, in basins that critic2 found, and in tests lay up to 0.23 e from those of our DFT code (about 6% of Si's, and 10% of H's). ", "in_order": [{"state": "the surface before the step", "is": "a minimum", "lengths_Å": {"C145–H148": 1.1}, "stiff_vibrations_per_cm": [1442, 1462, 2990, 3061, 3078], "bonded_neighbours_Å": {"C145": "H147 1.09, H148 1.10, H146 1.10, Al144 1.97", "H148": "C145 1.10"}, "bader_charges_e": {"C145": -0.67, "H148": -0.01}, "gap_eV": {"r²SCAN+rVV10": 4.19, "HSE06-D3(BJ)": 4.94}, "band_edges_from_the_vacuum_eV": {"r²SCAN+rVV10": {"highest_filled": -5.77, "lowest_empty": -1.59}, "HSE06-D3(BJ)": {"highest_filled": -6.44, "lowest_empty": -1.5}}, "dipole_e_Å": -0.25}, {"state": "the arriving gas", "is": "a molecule of NH₂", "stiff_vibrations_per_cm": [1527, 3339, 3430], "bonded_neighbours_Å": {"N150": "H151 1.03, H152 1.03"}, "bader_charges_e": {"N150": -0.76}, "moments_muB": {"molecule": 1.0, "N150": 0.86}, "homo_lumo_gap_eV": {"r²SCAN+rVV10": 3.94, "HSE06-D3(BJ)": 5.16}}, {"state": "the path's start", "is": "a minimum", "energy_eV": -0.23, "lengths_Å": {"N150–H148": 2.12, "C145–H148": 1.1}, "stiff_vibrations_per_cm": [1422, 1426, 1521, 2952, 3025, 3081, 3349, 3440], "bonded_neighbours_Å": {"C145": "H147 1.09, H146 1.10, H148 1.10, Al144 1.97", "H148": "C145 1.10", "N150": "H151 1.03, H152 1.03"}, "bader_charges_e": {"C145": -0.66, "H148": -0.01, "N150": -0.83, "sum over the atoms from the gas": -0.02}, "moments_muB": {"cell": 1.0, "N150": 0.8}, "gap_eV": {"r²SCAN+rVV10": 1.5, "HSE06-D3(BJ)": 2.52}, "dipole_e_Å": 0.02}, {"state": "the saddle", "is": "a saddle", "energy_eV": -0.09, "lengths_Å": {"N150–H148": 1.36, "C145–H148": 1.25}, "angles_deg": {"C145–H148–N150": 167}, "imaginary_wavenumber_per_cm": 1119, "stiff_vibrations_per_cm": [1345, 1393, 1529, 3015, 3093, 3376, 3470], "bonded_neighbours_Å": {"C145": "H147 1.09, H146 1.10, H148 1.25, Al144 1.97", "H148": "C145 1.25", "N150": "H151 1.02, H152 1.02"}, "bader_charges_e": {"C145": -0.74, "H148": 0.22, "N150": -0.99}, "moments_muB": {"cell": 1.0, "N150": 0.49, "C145": 0.28}, "gap_eV": {"r²SCAN+rVV10": 2.08, "HSE06-D3(BJ)": 3.09}, "dipole_e_Å": -0.08}, {"state": "the path's end", "is": "a minimum", "energy_eV": -0.74, "lengths_Å": {"N150–H148": 1.02, "C145–H148": 2.54}, "stiff_vibrations_per_cm": [1373, 1648, 1652, 3037, 3137, 3427, 3541, 3563], "bonded_neighbours_Å": {"C145": "H147 1.09, H146 1.10, Al144 1.95", "H148": "N150 1.02", "N150": "H151 1.01, H152 1.01, H148 1.02"}, "bader_charges_e": {"C145": -0.79, "H148": 0.43, "N150": -1.25}, "moments_muB": {"cell": 1.0, "C145": 0.68}, "gap_eV": {"r²SCAN+rVV10": 2.66, "HSE06-D3(BJ)": 3.54}, "dipole_e_Å": 0.03}, {"state": "the surface after the step", "is": "a minimum", "stiff_vibrations_per_cm": [1375, 3051, 3138], "bonded_neighbours_Å": {"C145": "H147 1.09, H146 1.09, Al144 1.95"}, "bader_charges_e": {"C145": -0.8}, "moments_muB": {"cell": 1.0, "C145": 0.68}, "gap_eV": {"r²SCAN+rVV10": 2.8, "HSE06-D3(BJ)": 3.62}, "band_edges_from_the_vacuum_eV": {"r²SCAN+rVV10": {"highest_filled": -5.74, "lowest_empty": -2.94}, "HSE06-D3(BJ)": {"highest_filled": -6.27, "lowest_empty": -2.65}}, "dipole_e_Å": -0.25}, {"state": "the leaving gas", "is": "a molecule of NH₃", "lengths_Å": {"N150–H148": 1.01}, "stiff_vibrations_per_cm": [1661, 1663, 3447, 3569, 3570], "bonded_neighbours_Å": {"H148": "N150 1.01", "N150": "H151 1.01, H152 1.01, H148 1.01"}, "bader_charges_e": {"H148": 0.41, "N150": -1.23}, "homo_lumo_gap_eV": {"r²SCAN+rVV10": 6.21, "HSE06-D3(BJ)": 6.75}}]}, "structures": {"about": "Positions in Å of the reacting groups and the atoms that hold them, with the vacuum along +z. The slab is periodic in its plane, so two bonded atoms may be printed a cell apart. The minima and saddles are r²SCAN+rVV10's.", "the path's start": "Al144 1.86 6.56 19.39; C145 3.39 6.87 20.61; H146 3.05 7.55 21.41; H147 4.36 7.23 20.26; H148 3.60 5.90 21.09; N150 4.50 4.24 22.04; H151 4.94 4.82 22.77; H152 3.58 4.02 22.44", "the saddle": "Al144 1.86 6.56 19.39; C145 3.40 6.92 20.57; H146 3.10 7.56 21.41; H147 4.42 7.19 20.27; H148 3.65 5.82 21.11; N150 4.04 4.79 21.92; H151 4.57 5.31 22.63; H152 3.13 4.62 22.36", "the path's end": "Al144 1.85 6.56 19.38; C145 3.42 6.97 20.47; H146 3.27 7.47 21.43; H147 4.46 6.68 20.33; H148 3.73 5.01 22.05; N150 4.48 4.32 22.04; H151 5.19 4.64 22.69; H152 4.09 3.46 22.42"}, "run_times": ["search for the lowest product with the learned potential PET-MAD and D3(BJ), 2 runs (152 to 154 atoms): 660 to 788 s each on 16 vCPUs (AMD EPYC).", "first guesses at the step's saddles with the learned potential PET-MAD and D3(BJ) (154 atoms): 395 s on 16 vCPUs (Intel Xeon).", "relaxations with a learned potential, and not DFT (149 atoms): 42 s on one shared H100.", "checks of the proposed structures with the learned potential PET-MAD and D3(BJ) (154 atoms): 62 s on 8 vCPUs (AMD EPYC).", "r²SCAN+rVV10 relaxation in VASP, with the learned potential PET-MAD choosing the steps, 11 runs (144 to 149 atoms): 223 to 1,431 s each on 32 vCPUs (AMD EPYC, Intel Xeon).", "r²SCAN+rVV10 single point in VASP, after a rough start in RPBE, 14 runs (144 to 152 atoms): 210 to 585 s each on 32 vCPUs (AMD EPYC, Intel Xeon).", "r²SCAN+rVV10 relaxation of a molecule in VASP, with the learned potential PET-MAD choosing the steps, 3 runs (3 to 10 atoms): 79 to 507 s each on 8 vCPUs (AMD EPYC, Intel Xeon).", "r²SCAN+rVV10 single point of a molecule in VASP, after a rough start in RPBE, 3 runs (3 to 10 atoms): 89 to 290 s each on 8 vCPUs (AMD EPYC).", "r²SCAN+rVV10 search for saddles and their ends in VASP, with the learned potential PET-MAD choosing the steps (152 atoms): 8,482 s on 32 vCPUs (AMD EPYC).", "rev-vdW-DF2 single point of a molecule in VASP, after a rough start in RPBE, 2 runs (3 to 4 atoms): 40 to 164 s each on 8 vCPUs (AMD EPYC).", "RPBE single point of a molecule in VASP, after a rough start in RPBE, 2 runs (3 to 4 atoms): 21 to 84 s each on 8 vCPUs (AMD EPYC).", "HSE06-D3(BJ) single point of a molecule in VASP, after a rough start in RPBE, 2 runs (3 to 4 atoms): 33 to 76 s each on 8 vCPUs (AMD EPYC).", "rev-vdW-DF2 single point in VASP, after a rough start in RPBE, 5 runs (148 to 152 atoms): 162 to 523 s each on 16 vCPUs (AMD EPYC, Intel Xeon).", "RPBE single point in VASP, after a rough start in RPBE, 5 runs (148 to 152 atoms): 141 to 452 s each on 16 vCPUs (AMD EPYC, Intel Xeon).", "HSE06-D3(BJ) single point in VASP, after a rough start in RPBE, 5 runs (148 to 152 atoms): 480 to 947 s each on 32 vCPUs (AMD EPYC).", "r²SCAN+rVV10 force constants by finite differences in VASP, 5 runs (148 to 152 atoms): 1,780 to 6,818 s each on 32 vCPUs (AMD EPYC).", "r²SCAN+rVV10 force constants by finite differences in VASP, 2 runs (3 to 4 atoms): 1,110 to 2,277 s each on 8 vCPUs (AMD EPYC)."]}